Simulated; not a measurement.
{"formula": "Ti3SiN4", "space_group": "Pm-3m", "property": "core-level shift in X-ray photoemission", "of": {"line": "Si 2p", "reference": "silicon, in space group 227"}, "method": {"name": "r²SCAN without spin–orbit coupling, with a core electron lifted to the Fermi level on one atom in a supercell of 64 atoms, and the valence electrons relaxed (ΔSCF). Our own script subtracts the reference crystal's result", "program": "VASP 6.6.1, with our DFT code and pydefect 0.10.1 for a charged supercell's images", "known_error": "Our only tests on magnets were ten lines of Fe, Co, Ni, NiO, Co₃Sn₂S₂, CuBi₂O₄ and VN (to which r²SCAN gives moments), of which divalent Cu's lay 1.5 eV below the measured one, and the others from 0.7 below to 0.4 above, while in ionic oxides without moments most lines were about 1 eV too high."}, "notes": ["The spins were started in the crystal's antiferromagnetic order. The reference, silicon, is calculated with no moments allowed, so any shift includes what the moments themselves do.", "The reference is counted from its valence band's top, so the shift is higher than it would be from its Fermi level, by up to its gap. The reference's hole is corrected for its periodic images, and that is subtracted with it.", "A positive shift is a higher binding energy than the reference's. The initial-state part is from the level's depth in the ground state, and the screening part is positive where the hole is screened less well than in the reference. Satellites, vibrations and surfaces are left out.", "The level's depth is from the crystal's own cell, and the screening part from two runs of the supercell with the same settings, with the hole and without. There the hole's atom is a species of its own, and the others may have softer PAW files.", "The reference was calculated at its measured structure."], "caution": "The crystal's structure or ground state is in some doubt; see the notes after the results.", "values": {"binding_energy_from_the_fermi_level_eV": 101.06, "binding_energy_shift_eV": 2.27, "initial_state_part_eV": 3.08, "screening_part_eV": -0.81, "counted_from": "the Fermi level", "reference_counted_from": "the valence band's top"}, "structure": {"cell": {"a": 4.228}, "sites": [["Ti", "3c", 0, 0.5, 0.5], ["Si", "1a", 0, 0, 0], ["N", "1b", 0.5, 0.5, 0.5], ["N", "3d", 0.5, 0, 0]], "relaxed_in": "r²SCAN", "starting_structure": "an ordered model of a disordered alloy, made by putting other elements into a structure from the Materials Project or the Crystallography Open Database and relaxing it with the learned potential PET-OMat"}, "ground_state": {"method": "r²SCAN", "program": "our DFT code", "energy_above_hull_meV_per_atom": 467, "magnetic_order": "antiferromagnetic", "kind_of_order_is_decided_in_this_method": false}, "notes_on_the_results": {"notes": ["The remaining notes are on the crystal's structure and ground state.", "The magnetic order is undecided, since the lowest states are too close to rank with confidence. Only some starts reach its moments, and DFT often gives such a metal moments that the real one lacks, so this one's may not be real."]}, "run_times": {"this_property": ["Our DFT code, r²SCAN DFPT permittivity and Born charges with their ground state (2 atoms, 9×9×9 k-mesh, further k-points of its own for the field's response): 3 s on 4 vCPUs (AMD EPYC).", "pydefect, image-charge correction: 2 s on 4 vCPUs (AMD EPYC).", "Its runs, timed or not, include those on its reference."]}}